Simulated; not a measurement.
{"formula": "Cs3ThBr7", "space_group": "Cm", "property": "electric field gradients and quadrupole couplings", "method": {"name": "r²SCAN+rVV10", "program": "dft", "known_error": "In our tests on 74 crystals, 83 quadrupole couplings of various elements lay typically 10% from the measured ones, and within 25% four times in five, though small ones can be far off."}, "notes": ["The gradients are for atoms at rest. Vzz is the tensor's principal value of largest size. A coupling is the size of eQVzz/h, for the isotope's tabulated quadrupole moment Q (Stone, IAEA, INDC(NDS)-0833, 2021). A site's number counts its element's sites in the structure's order.", "Spin–orbit coupling is left out, which can move the gradients at and beside Th. In our tests it moved some heavy elements' by next to nothing, and Bi's in Bi₂Se₃ by over half.", "We haven't compared a gradient at Th with measurement, so the known error doesn't cover it.", "The remaining notes are on the crystal's structure and ground state.", "The gap of a halide in r²SCAN+rVV10 is typically 25 to 35% too narrow, by our tests.", "With spin–orbit coupling a gap in r²SCAN+rVV10 is usually too narrow, so it needn't be nearer the real one than the gap without."], "caution": "Some of these results are doubtful; see the notes after them.", "structure": {"cell": {"a": 12.094, "b": 10.731, "c": 9.232, "beta": 127.94}, "sites": [["Cs", "2a", 0, 0, 0], ["Cs", "4b", 0.0192, 0.2825, 0.6063], ["Th", "2a", 0.5637, 0, 0.1572], ["Br", "2a", 0.3677, 0, 0.2364], ["Br", "2a", 0.7172, 0, 1.0136], ["Br", "2a", 0.8509, 0, 0.5228], ["Br", "4b", 0.126, 0.2487, 0.317], ["Br", "4b", 0.3743, 0.168, 0.8486]], "relaxed_in": "r²SCAN+rVV10", "starting_structure": "a calculated one from the Alexandria database"}, "values": {"sites": {"Cs1": {"Vzz_1e21_V_per_m2": 2.82, "asymmetry": 0.61, "isotope": "133Cs", "quadrupole_coupling_size_MHz": 0.234, "highest_NQR_line_MHz": 0.048}, "Cs2": {"Vzz_1e21_V_per_m2": -3.72, "asymmetry": 0.81, "isotope": "133Cs", "quadrupole_coupling_size_MHz": 0.309, "highest_NQR_line_MHz": 0.062}, "Th": {"Vzz_1e21_V_per_m2": -6.03, "asymmetry": 0.58, "isotope": "229Th", "quadrupole_coupling_size_MHz": 453, "highest_NQR_line_MHz": 129}, "Br1": {"Vzz_1e21_V_per_m2": 8.28, "asymmetry": 0.9, "Vzz_axis": "towards a neighbouring Th", "isotope": "79Br", "quadrupole_coupling_size_MHz": 61.8, "highest_NQR_line_MHz": 34.8}, "Br2": {"Vzz_1e21_V_per_m2": 8.7, "asymmetry": 0.29, "Vzz_axis": "towards a neighbouring Th", "isotope": "79Br", "quadrupole_coupling_size_MHz": 64.9, "highest_NQR_line_MHz": 32.9}, "Br3": {"Vzz_1e21_V_per_m2": 13.4, "asymmetry": 0.86, "Vzz_axis": "towards a neighbouring Th", "isotope": "79Br", "quadrupole_coupling_size_MHz": 99.7, "highest_NQR_line_MHz": 55.6}, "Br4": {"Vzz_1e21_V_per_m2": -12.2, "asymmetry": 0.96, "Vzz_axis": "at 88° to its shortest bond (to Th)", "isotope": "79Br", "quadrupole_coupling_size_MHz": 91.2, "highest_NQR_line_MHz": 52.1}, "Br5": {"Vzz_1e21_V_per_m2": 11.7, "asymmetry": 0.85, "Vzz_axis": "towards a neighbouring Th", "isotope": "79Br", "quadrupole_coupling_size_MHz": 87.3, "highest_NQR_line_MHz": 48.7}}}, "ground_state": {"method": "r²SCAN+rVV10", "program": "dft", "energy_above_hull_meV_per_atom": 66, "magnetic_order": "none"}, "notes_on_the_results": {"notes": ["By Löwdin's projections, Br3's p orbital along the axis of Vzz holds 1.71 electrons, and the two across it 1.84 each on average; Br4's p orbital along the axis of Vzz holds 1.85 electrons, and the two across it 1.76 each on average; Br5's p orbital along the axis of Vzz holds 1.70 electrons, and the two across it 1.84 each on average. These counts move charge from anions to cations, so they compare only between sites with like neighbours, and to about 0.03 electron. In our tests an imbalance of under 0.2 electron followed the gradient poorly.", "Where the asymmetry is near 1, Vzz's sign and axis say little."]}, "run_times": {"this_property": ["r²SCAN+rVV10 single point with electric field gradients (11 atoms, 80 k-points): 9 s on 16 vCPUs (AMD EPYC).", "r²SCAN+rVV10 single point (11 atoms, 80 k-points): 10 s on 16 vCPUs (AMD EPYC).", "Together these used 5.1 vCPU-minutes."]}}